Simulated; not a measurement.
{"formula": "La2Ag6Zn", "space_group": "P-3m1", "property": "plasma frequency and Fermi velocity", "method": {"name": "r²SCAN", "program": "The DFT code and BoltzTraP2 26.3.1", "known_error": "In our tests on 28 metals, its plasma frequencies missed the measured ones by 13% in the median and were mostly too high, most of all in the magnets Fe and FeSn, at 1.7 and 2.6 times the measured."}, "notes": ["BoltzTraP2 interpolated the bands from 349 irreducible k-points. The sums over the Fermi surface are at 300 K, without spin–orbit coupling. The plasma frequency is Drude's, unscreened. All electrons are taken to have one mean free path λ, which isn't calculated. Correlations that make electrons heavier are left out."], "values": {"plasma_frequency_eV": 4.21, "rms_fermi_velocity_1e5_m_per_s": 4.89, "resistivity_times_mean_free_path_1e-16_ohm_m2": 14.7, "lowest_plasma_frequency_eV": 4.11, "highest_plasma_frequency_eV": 4.41, "resistivity_times_mean_free_path_along_best_axis_1e-16_ohm_m2": 13.7, "resistivity_times_mean_free_path_along_worst_axis_1e-16_ohm_m2": 15.3}, "structure": {"cell": {"a": 6.088, "c": 6.088}, "sites": [["La", "2d", "1/3", "2/3", 0.154], ["Ag", "6i", 0.1756, 0.8244, 0.6743], ["Zn", "1a", 0, 0, 0]], "relaxed_in": "r²SCAN", "starting_structure": "a calculated one from the Alexandria database"}, "ground_state": {"method": "r²SCAN", "program": "dft", "energy_above_hull_meV_per_atom": 77, "magnetic_order": "none"}, "notes_on_the_results": {"notes": ["The plasma frequency is 4.11 eV in the ab plane and 4.41 along c, with a root mean square of 4.21. On their own k-mesh, these sums have 0.62 states per eV and atom at the Fermi level.", "The resistivity times λ is 15.3 × 10⁻¹⁶ Ω m² in the ab plane and 13.7 along c, with a harmonic mean of 14.7."]}, "run_times": {"this_property": ["r²SCAN single point with band energies (9 atoms, 336 k-points, bands at 62 k-points): 27 s on 4 vCPUs (Intel Xeon).", "r²SCAN single point with band energies, 4 runs (9 atoms, 336 k-points): from 9 s (bands at 349 k-points) to 25 s (bands at 320 k-points) on 16 vCPUs, summing to 76 s.", "BoltzTraP2, band interpolation and Boltzmann transport, 3 runs (9 atoms): from 5 s (7 bands, 62 irreducible k-points) to 6 s (6 bands, 349 irreducible k-points) on 4 vCPUs (Intel Xeon), summing to 17 s.", "Together these used 23 vCPU-minutes."]}}